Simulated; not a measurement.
{"formula": "Cs3CrBr6", "space_group": "P2_1/c", "property": "altermagnetism and spin splitting", "method": {"name": "r²SCAN+U+rVV10 (U = 1 eV on Cr)", "program": "dft", "known_error": "Its classing of a given order agreed with a second analysis for all 137 antiferromagnets in our tests, and r²SCAN overstated the largest splitting by 40% in the one metal that we set against photoemission (Yang et al., arXiv:2405.12575)."}, "notes": ["These values belong to the calculated collinear order, which may well not be the real one, and another order would have others.", "The remaining notes are on the crystal's structure and ground state.", "In our tests on five chlorides and bromides, the gap in r²SCAN with a U was up to 1.5 eV too narrow.", "r²SCAN+U+rVV10 can choose the wrong magnetic order, or give one to a crystal that really has none."], "caution": "Some of these results are doubtful; see the notes after them.", "structure": {"cell": {"a": 7.781, "b": 8.489, "c": 14.015, "beta": 123.82}, "sites": [["Cs", "2a", 0, 0, 0], ["Cs", "4e", 0.2817, 0.0691, 0.7542], ["Cr", "2d", 0.5, 0, 0.5], ["Br", "4e", 0.2217, 0.0164, 0.2882], ["Br", "4e", 0.2548, 0.6525, 0.0301], ["Br", "4e", 0.3816, 0.2423, 0.0362]], "relaxed_in": "r²SCAN+U+rVV10 (U = 1 eV on Cr)", "starting_structure": "a calculated one from the Alexandria database"}, "values": {"is_altermagnet": true, "largest_spin_moment_within_a_sphere_μB": 2.91, "wave_type": "d", "mean_splitting_in_the_top_1_eV_of_filled_states_eV": 0.007, "mean_splitting_in_the_bottom_1_eV_of_empty_states_eV": 0.017, "largest_splitting_in_those_filled_states_eV": 0.067, "is_clearly_below_other_sorts_of_order": false, "best_other_order_less_best_altermagnet_meV_per_magnetic_atom": -0.1}, "ground_state": {"method": "r²SCAN+U+rVV10", "program": "dft", "energy_above_hull_meV_per_atom": 56, "magnetic_order": "antiferromagnetic", "kind_of_order_is_decided_in_this_method": false}, "notes_on_the_results": {"notes": ["In the calculated order, spins are parallel out to 7.78 Å, and opposed in all of the Cr–Cr pairs at 8.19 Å and in none at 8.49 Å. The real crystal's pattern can be another.", "It is an altermagnet, of d-wave type. No translation or inversion takes one spin's atoms to the other's, but a twofold screw rotation does. So the two spins' bands are split, with a sign that changes across two surfaces through Γ. Of the orders that were searched, the best that isn't an altermagnet lies within 0.5 meV per Cr of it, which is too close to rank. That compares the best order of each sort on the structure and k-points of the search's rougher runs, and so leaves out what each gains by relaxing. An order that alternates from cell to cell is no altermagnet. For each of the 7 distinct ways to double the cell, the one that is most like this order was also run, with no atom moved from this order's own relaxed structure. The lowest of those, which alternates across the (011) planes, lies within 0.5 meV per Cr of it, which is too close to rank. The energy that is given for the best other order counts the lowest of the doubled cells too.", "The splittings leave out spin–orbit coupling, and are between each band and the same band of the other spin at its k-point. A mean splitting is over a mesh of 251 k-points that is skewed to keep off the planes where symmetry allows no splitting. The largest splitting found in the top 1 eV of the filled states is 0.067 eV, between −0.43 and −0.37 eV from the valence top, at a point near k = (0.2, 0.17, −0.15). Bands are paired in order of energy, which understates a splitting where they cross. Here k is in the reciprocal axes of the conventional cell.", "The remaining notes are on the crystal's structure and ground state.", "The magnetic order is undecided, since the lowest states are too close to rank with confidence. The spins lie 7.8 Å or more apart and hardly couple, so they would be paramagnetic at all but the lowest temperatures."]}, "run_times": {"this_property": ["r²SCAN+U+rVV10 single point with band energies (20 atoms, 60 k-points, bands at 125 k-points, spin-polarised): 82 s on 16 vCPUs (Intel Xeon).", "r²SCAN+U+rVV10 single point, 8 runs (spin-polarised): from 22 s (20 atoms, 32 k-points) to 79 s (40 atoms, 16 k-points) on 16 vCPUs (Intel Xeon), summing to 7.1 min.", "Together these used 2.3 vCPU-hours."]}}